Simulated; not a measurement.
{"material": "anatase TiO₂ with 2 Al for Ti and 1 O vacancy in 8 formula units, in the lowest arrangement found, as a (001) film at +2% biaxial strain", "wanted": "its permittivity, soft modes and gap, as a capacitor's dielectric", "series": ["anatase TiO₂ with 2 Al for Ti and 1 O vacancy in 8 formula units, in the lowest arrangement found, as a (001) film under biaxial strain: the strain changes", "anatase TiO₂ with 2 Al for Ti and 1 O vacancy in 8 formula units, in the lowest arrangement found, as a (hkl) film at +2% biaxial strain: the film's plane changes"], "method": "Plane-wave PAW DFT in VASP 6.6.1 (a patched build, r10), at 0 K and without spin, in a neutral periodic cell, Ti₆Al₂O₁₅. It has a cutoff of 600 eV, mostly the GW potentials, a correction for Pulay stress, and 8 k-points, moved a quarter of a step off Γ. The learned potential PET-MAD relaxed all 13 distinct arrangements of the added and missing atoms, and the film keeps the stress-free cell's. It then searched for distortions from 33 shaken starts, and PBEsol relaxed its lowest 2 minima and went on from the lowest. The arrangements had two searches, of which the second and longer favoured symmetric ones, and replaced the first only if PBEsol put it 3 meV per formula unit lower. Each functional relaxed the atoms and the lattice itself, and went on downhill wherever a vibration at Γ was unstable, alone or with a strain, whose stiffness was taken from the learned potential. So only distortions with this cell's period were tried. The film is a bulk cell with no surfaces, which can stretch and shear out of its plane. Its strain is counted from the stress-free cell's lattice in the same functional, with the shear that its dopants' order gives it, and is positive in tension. Force constants are by central differences: along all 66 directions in PBEsol, and along the soft and polar ones (18 in r²SCAN+rVV10 and 19 in the LDA) in the others, with PBEsol's between the rest. Optical permittivities and Born charges are by perturbation theory, which VASP doesn't have for meta-GGAs. So each permittivity that is labelled r²SCAN+rVV10 has that functional's structure and forces, but PBEsol's optical part and Born charges on that structure. For fields of 1 MV/cm, the atoms are relaxed at fixed strain under the field's forces on their zero-field Born charges, with the symmetry that the field leaves. Gaps are on a finer mesh through Γ. A hybrid's is for the r²SCAN+rVV10 structure, as PBEsol's gap there plus the hybrid's change from it on a coarse mesh. The dielectric-dependent hybrid is PBE0 with its share of exact exchange set to 1 over PBEsol's mean optical permittivity there.", "definitions": "Permittivities are relative and at fixed strain, for one domain with classical ions at 0 K, and have no part from moving walls, hopping defects or carriers. a, b and c are the conventional axes of the ideal anatase structure, as this cell deforms them. Where it shears them, values along a, b and c are along the three perpendicular directions that lie nearest to them. A mean is a third of the trace. A numerical range is for every force constant being 0.1 eV/Å² stiffer or softer, and a permittivity is given as over a value where a direction that carries a dipole is too flat to resolve. The permittivity between two fields is the change in electric displacement over the change in field, each applied to the relaxed cell. An axis's soft mode is the lowest transverse vibration that gives at least a tenth of the ions' permittivity along it, or else the one that gives most. Where several give about a tenth, a slight change in the forces can change which that is. Even with no strain, a film's plane can split equal vibrations, and so their share. A negative frequency is an imaginary one. A polar distortion is one that allows a polarisation which the ions on their ideal sites wouldn't, and may be only a dopant's off-centring. Shifts are from the nearest ideal sites, less the anions' mean shift. Their polarisation has no part from the electrons, and includes that of the atoms that move around a dopant or vacancy, which isn't ferroelectricity. Space groups hold within 0.012 Å, and coordinations are Hoppe's effective ones. A cell's framework is the bonds of the cations on Ti's sites, up to 1.3 times each one's mean length. The cell counts as its phase while it keeps most of the ideal framework's bonds, gains few others, and keeps roughly its shape, so it may be tilted, distorted, or rebuilt around a dopant.", "known_errors": ["Against measurements, where the first method is judged by marks that were set beforehand. In these checks alone, a cell with any polar distortion counts as having a 1/ε of 0, since none of the measured crystals is ferroelectric.", "1/ε of rutile, anatase, SnO₂ and GeO₂ at room temperature, in r²SCAN+rVV10, PBEsol and the LDA: 7 values are off by a mean 27%, 31% and 21%, or with signs −23%, −31% and −19% (mark 20%). That misses.", "1/ε of rutile, titanates and BaZrO₃ under 50 K, in r²SCAN+rVV10, PBEsol and the LDA: 6 values are off by a mean 32%, 49% and 31%, or with signs −27%, −49% and −2.7% (mark 20%). That misses.", "1/ε between undoped oxides or their axes, in r²SCAN+rVV10, PBEsol and the LDA: 20 changes are off by 23%, 24% and 26% of their mean size (mark 50%); the sign is right in 20, 20 and 20 of 20 (mark 80%). That passes. Scored again afterwards, with each polar cell's own permittivity: 20 changes are off by 24%, 26% and 26% of their mean size; the sign is right in 20, 19 and 20 of 20.", "1/ε with doping or alloying, in rutile, perovskites and MgO, where Al in rutile has only a sign, in r²SCAN+rVV10, PBEsol and the LDA: 7 changes are off by 132%, 122% and 136% of their mean size (mark 50%); the sign is right in 8, 5 and 7 of 10 (mark 80%). That misses. Scored again afterwards, with each polar cell's own permittivity: 7 changes are off by 62%, 72% and 63% of their mean size; the sign is right in 8, 6 and 7 of 10.", "Anatase's soft mode under strain, with no measurement on strained rutile, in r²SCAN+rVV10, PBEsol and the LDA: 3 changes are off by 113%, 121% and 62% of their mean size (mark 50%); the sign is right in 3, 3 and 3 of 3 (mark 100%). That misses.", "SrTiO₃'s permittivity between ±1 MV/cm at room temperature, from a fit that is probably extrapolated, and which of two directions in rutile a field lowers more, in r²SCAN+rVV10, PBEsol and the LDA: 1 value is off by 39%, 54% and 17%, or with signs 39%, 54% and 17% (mark 30%); the sign is right in 1, 1 and 1 of 1 (mark 100%). That misses.", "Undoped oxides' soft modes at room temperature, in r²SCAN+rVV10, PBEsol and the LDA: 11 values are off by a mean 17%, 27% and 15%, or with signs −14%, −27% and −9% (mark 15%). That misses.", "Lattice constants from rutile to RuO₂, IrO₂ and SnO₂, in r²SCAN+rVV10, PBEsol and the LDA: 6 changes are off by 10%, 17% and 16% of their mean size (mark 20%); the sign is right in 6, 6 and 6 of 6 (mark 100%). That passes.", "Undoped oxides' lattice constants at room temperature, in r²SCAN+rVV10, PBEsol and the LDA: 12 values are off by a mean 0.2%, 0.3% and 1.2%, or with signs −0.2%, −0.3% and −1.2% (mark 0.5%). That passes.", "Undoped oxides' optical permittivity, which for the first method is PBEsol's on its structure, in r²SCAN+rVV10, PBEsol and the LDA: 7 values are off by a mean 15%, 16% and 15%, or with signs 15%, 16% and 15% (mark 10%). That misses.", "Undoped oxides' gaps, mostly optical ones, in HSE06, the dielectric-dependent hybrid, r²SCAN+rVV10, PBEsol and the LDA: 18 values are off by a mean 8%, 6%, 29%, 42% and 40%, or with signs −2.6%, 3.0%, −29%, −42% and −40% (mark 10%); 11 changes are off by 38%, 20%, 38%, 48% and 43% of their mean size (mark 50%); the sign is right in 10, 11, 10, 9 and 10 of 11 (mark 80%). That passes.", "A ferroelectric cell's permittivity is that of one frozen domain. So a dopant or strain that makes it more polar can lower it here, and yet raise it at room temperature, by bringing the Curie point nearer. No such permittivity has a check against measurements.", "A finer k-mesh moved a soft mode's force constant by up to 0.1 eV/Å² in rutile, anatase and SrTiO₃, which is about 3% of a permittivity of 100, and 30% of one of 1,000. Equivalent axes can differ by as much. Four cases were repeated whole on finer meshes, which moved their gaps by under 1%.", "In the first 63 repeats in Quantum ESPRESSO, with other potentials, PBEsol's 1/ε differed by a median 3%. Soft crystals differed more: KTaO₃'s permittivity was about 330 here and 2,500 there, and BaO's 109 and 75.", "A doped cell is one arrangement, and not an average over them. So the arrangement, and the cell's shape, can decide the sign of a change, and of a trend with the share.", "The learned potential slightly favours polar forms. Of the first 135 cells that were searched again from another seed, two ended lower, by 1 and 4 meV per formula unit. "], "doubts": ["Some of these results are doubtful; see the notes after them."], "static_permittivity_along_a_b_c": {"r²SCAN+rVV10": [16.4, 21.5], "PBEsol": [17.1, 19.6, 16.6], "LDA": [16.2, 23.7, 19.5]}, "principal_static_permittivities": {"r²SCAN+rVV10": [14.4, 18.3, 22.6], "PBEsol": [15.1, 22.0], "LDA": [14.3, 19.9, 25.1]}, "optical_permittivity_along_a_b_c": {"PBEsol on the r²SCAN+rVV10 structure": [5.4, 5.38, 5.44], "PBEsol": [5.33, 5.25, 5.33], "LDA": [5.41, 5.44, 5.51]}, "normal to the film": {"static_permittivity's_numerical_range": {"r²SCAN+rVV10": [17.0, 18.0], "PBEsol": [16.1, 16.6], "LDA": [19.0, 21.6]}, "permittivity_between_fields_of_±1_MV_per_cm": {"LDA": 19.9}, "polarisation_gained_in_each_field_uC_per_cm2": {"r²SCAN+rVV10": [1.46, 1.46], "PBEsol": [1.35, 1.35], "LDA": [1.67, 1.67]}, "energy_stored_in_each_field_J_per_cm3": {"r²SCAN+rVV10": [0.73, 0.73], "PBEsol": [0.68, 0.68], "LDA": [0.83, 0.83]}}, "soft_mode_along_a_b_c_per_cm": {"r²SCAN+rVV10": [350, 67, 67], "PBEsol": [350, 66, 395], "LDA": [354, 60, 60]}, "its_share_of_the_ions'_permittivity": {"r²SCAN+rVV10": [0.11, 0.23, 0.13], "PBEsol": [0.17, 0.12, 0.12], "LDA": [0.11, 0.32, 0.25]}, "the_cell's_lowest_and_highest_optical_vibration_per_cm": {"PBEsol": [66, 952]}, "gap_eV": {"r²SCAN+rVV10": 3.19, "PBEsol": 2.8, "LDA": 2.79, "HSE06": 4.44, "dielectric-dependent hybrid": 4.55}, "dielectric-dependent_hybrid's_share_of_exact_exchange": 0.185, "space_group": {"r²SCAN+rVV10": "P-1", "PBEsol": "P-1", "LDA": "P-1"}, "a_b_c_A": {"r²SCAN+rVV10": [3.472, 3.695, 10.172], "PBEsol": [3.496, 3.719, 10.144], "LDA": [3.46, 3.649, 10.095]}, "angles_deg": {"r²SCAN+rVV10": [78.6, 92.9, 91.0], "PBEsol": [80.2, 92.2, 91.2], "LDA": [78.0, 92.9, 91.0]}, "volume_per_formula_unit_A3": {"r²SCAN+rVV10": 31.94, "PBEsol": 32.46, "LDA": 31.12}, "mean_polar_shift_of_Ti_along_a_b_c_A": {"r²SCAN+rVV10": [0.0, 0.0, 0.0], "PBEsol": [0.0, 0.0, 0.0], "LDA": [0.0, 0.0, 0.0]}, "as_a_film": {"normal_along_a_b_c": [0.02, -0.1, 0.99], "mean_stress_in_the_plane_GPa": {"r²SCAN+rVV10": 2.7, "PBEsol": 0.8, "LDA": 2.8}}, "what_explains_them_in_r²SCAN+rVV10": {"by_element": {"Al": {"mean_bond_A": 1.831, "shortest_bond_A": 1.797, "coordination": 4.9, "largest_shift_A": 0.31, "mean_PBEsol_born_charge_along_a_b_c_e": [3.45, 2.79, 3.66]}, "Ti": {"mean_bond_A": 1.931, "shortest_bond_A": 1.772, "coordination": 5.4, "largest_shift_A": 0.48, "mean_PBEsol_born_charge_along_a_b_c_e": [5.15, 5.1, 4.93]}, "O": {"largest_shift_A": 1.28, "mean_PBEsol_born_charge_along_a_b_c_e": [-2.52, -2.41, -2.46]}}, "framework's_bonds": {"ideal": 45, "lost": 1, "new": 0}, "cations_on_the_sites_beside_each_anion_vacancy": ["Al Ti Ti"], "valence_edge": {"over_the_mean_potential_at_the_oxygen_cores_eV": 122.19, "elements'_shares": {"O": 0.95, "Ti": 0.05}}, "conduction_edge": {"over_the_mean_potential_at_the_oxygen_cores_eV": 125.38, "elements'_shares": {"Ti": 0.96}}}, "changes": {"from": "anatase TiO₂ with 2 Al for Ti and 1 O vacancy in 8 formula units, in the lowest arrangement found, as a (001) film at 0% biaxial strain", "1000 over the static permittivity normal to the film": {"r²SCAN+rVV10": 2.3, "PBEsol": 9.4, "LDA": -4.0, "methods_agree_on_the_sign": "no"}, "1000 over the mean static permittivity": {"r²SCAN+rVV10": 0.0, "PBEsol": 4.8, "LDA": -3.1, "methods_agree_on_the_sign": "no"}, "the permittivity between fields of ±1 MV/cm normal to the film": {"r²SCAN+rVV10": -0.8, "PBEsol": -2.9, "LDA": 1.4, "methods_agree_on_the_sign": "no"}, "the gap, in eV": {"r²SCAN+rVV10": 0.02, "PBEsol": 0.03, "LDA": 0.04, "HSE06": 0.02, "dielectric-dependent hybrid": 0.07, "methods_agree_on_the_sign": "too close to tell"}}, "r²SCAN+rVV10_structure": {"cell_A": [[3.445, 3.646, 0.303], [3.495, -3.694, -0.554], [0.15, -0.837, -10.137]], "fractional_positions": {"Al": "0.9690 0.5091 0.5041; 0.7919 0.7301 0.2387", "Ti": "0.5530 0.9288 0.5142; 0.2078 0.3104 0.2286; 0.0599 0.9857 0.9960; 0.1994 0.7443 0.7465; 0.7010 0.2535 0.7467; 0.5614 0.4948 0.9963", "O": "0.0217 0.4844 0.3304; 0.8598 0.5860 0.6699; 0.9331 0.9524 0.8142; 0.3804 0.1196 0.3714; 0.3462 0.2028 0.0652; 0.4147 0.0363 0.6775; 0.9372 0.0531 0.1773; 0.2827 0.6563 0.5641; 0.3514 0.7976 0.9303; 0.4095 0.4415 0.8124; 0.8237 0.1860 0.5655; 0.9011 0.6531 0.0729; 0.7391 0.7548 0.4123; 0.8278 0.2867 0.9286; 0.4782 0.5828 0.1787"}}, "notes_on_the_results": {"doubts": ["The anatase cell may be better seen as another phase, since in r²SCAN+rVV10 4 of its Ti's octahedra have twisted into trigonal prisms."]}, "run_times": ["a search with the learned potential PET-MAD, 2 runs (23 atoms): 88 to 185 s each on 16 vCPUs (AMD EPYC).", "a search with the learned potential PET-MAD (23 atoms): 278 s on 32 vCPUs (AMD EPYC).", "PBEsol relaxation in VASP, 8 runs (23 atoms): 84 to 227 s each on 16 vCPUs (AMD EPYC, Intel Xeon).", "PBEsol forces on displaced atoms in VASP, 6 runs (23 atoms): 613 to 1,086 s each on 16 vCPUs (AMD EPYC, Intel Xeon).", "r²SCAN+rVV10 relaxation in VASP, 2 runs (23 atoms): 713 to 766 s each on 16 vCPUs (AMD EPYC).", "PBEsol permittivity and Born charges by perturbation theory in VASP, 3 runs (23 atoms): 462 to 685 s each on 16 vCPUs (AMD EPYC).", "r²SCAN+rVV10 forces on displaced atoms in VASP, 7 runs (23 atoms): 439 to 1,084 s each on 16 vCPUs (AMD EPYC, Intel Xeon).", "r²SCAN+rVV10 relaxation under constant forces in VASP (23 atoms): 408 s on 16 vCPUs (Intel Xeon).", "r²SCAN+rVV10 levels on a fine mesh in VASP (23 atoms): 456 s on 16 vCPUs (Intel Xeon).", "PBEsol relaxation under constant forces in VASP (23 atoms): 75 s on 16 vCPUs (AMD EPYC).", "PBEsol levels on a fine mesh in VASP, 3 runs (23 atoms): 126 to 235 s each on 16 vCPUs (AMD EPYC).", "LDA relaxation in VASP, 2 runs (23 atoms): 213 to 306 s each on 16 vCPUs (AMD EPYC).", "LDA forces on displaced atoms in VASP, 6 runs (23 atoms): 86 to 554 s each on 16 vCPUs (AMD EPYC).", "LDA permittivity and Born charges by perturbation theory in VASP (23 atoms): 389 s on 16 vCPUs (AMD EPYC).", "LDA relaxation under constant forces in VASP (23 atoms): 168 s on 16 vCPUs (AMD EPYC).", "LDA levels on a fine mesh in VASP (23 atoms): 200 s on 16 vCPUs (AMD EPYC).", "HSE06 single point in VASP, 2 runs (23 atoms): 519 to 661 s each on 32 vCPUs (Intel Xeon).", "dielectric-dependent hybrid single point in VASP (23 atoms): 681 s on 32 vCPUs (AMD EPYC)."]}